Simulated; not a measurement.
{"formula": "Cr3Ti(PO4)6", "space_group": "P1", "property": "refractive index and optical absorption", "method": {"name": "r²SCAN+U by independent particles, moved to HSE06's gap, without excitons, local fields, phonons or spin–orbit coupling", "program": "dft", "known_error": "We have no test on magnets, and in our tests on 54 other crystals with direct gaps over 1.2 eV, it missed the refractive index measured below the gap by 3% on average."}, "notes": ["HSE06 can hold up moments and open a false gap in a compound that is really a metal, as many with one d electron or a mixed valence are.", "The onsets share the error of HSE06's gap. In our tests on 44 magnetic insulators of 3d metals, HSE06 missed the measured gap, mostly an edge of absorption, by 0.7 eV on average, and was usually too wide.", "Coordinates of k are in the reciprocal axes of the conventional cell.", "The remaining notes are on the crystal's structure and ground state.", "r²SCAN+U can choose the wrong magnetic order, or give one to a crystal that really has none.", "With a U, an order of the d orbitals can distort a crystal far more than it really does."], "caution": "Some of these results are doubtful; see the notes after them.", "structure": {"cell": {"a": 8.248, "b": 8.262, "c": 8.586, "alpha": 118.35, "beta": 90.34, "gamma": 119.78}, "sites": [["Cr", "1a", 0, 0, 0], ["Cr", "1a", 0.2189, 0.4371, 0.6523], ["Cr", "1a", 0.7203, 0.4444, 0.1627], ["Ti", "1a", 0.5037, 0.0067, 0.5069], ["P", "1a", 0.102, 0.9402, 0.3344], ["P", "1a", 0.3265, 0.9405, 0.8319], ["P", "1a", 0.3935, 0.4976, 0.3352], ["P", "1a", 0.6131, 0.5067, 0.8287], ["P", "1a", 0.8381, 0.23, 0.3302], ["P", "1a", 0.8933, 0.2244, 0.8343], ["O", "1a", 0.0385, 0.4017, 0.485], ["O", "1a", 0.0409, 0.915, 0.1496], ["O", "1a", 0.0477, 0.3945, 0.8], ["O", "1a", 0.09, 0.1197, 0.4946], ["O", "1a", 0.1222, 0.8875, 0.8503], ["O", "1a", 0.237, 0.2822, 0.1553], ["O", "1a", 0.3057, 0.9837, 0.3603], ["O", "1a", 0.3357, 0.7475, 0.8009], ["O", "1a", 0.341, 0.9656, 0.6676], ["O", "1a", 0.386, 0.689, 0.3616], ["O", "1a", 0.3905, 0.4782, 0.5021], ["O", "1a", 0.4035, 0.4524, 0.7947], ["O", "1a", 0.4874, 0.1525, 0.0139], ["O", "1a", 0.5949, 0.5449, 0.3063], ["O", "1a", 0.623, 0.3257, 0.6685], ["O", "1a", 0.6684, 0.5301, 0.012], ["O", "1a", 0.6847, 0.0653, 0.3712], ["O", "1a", 0.7, 0.0454, 0.6759], ["O", "1a", 0.7597, 0.728, 0.8492], ["O", "1a", 0.7683, 0.3635, 0.3157], ["O", "1a", 0.8586, 0.0972, 0.1433], ["O", "1a", 0.8601, 0.3527, 0.0167], ["O", "1a", 0.9561, 0.7203, 0.3166], ["O", "1a", 0.9704, 0.0995, 0.8607]], "relaxed_in": "r²SCAN+U (U = 1 eV on Cr and 1.4 eV on Ti)", "starting_structure": "a calculated one from the Alexandria database"}, "values": {"refractive_index_at_long_wavelengths": 2.87, "electronic_permittivity": 8.22, "refractive_index_at_589_nm": 1.53, "refractive_index_at_589_nm_by_polarisation": {"at 8° from a": 1.4, "at 25° from b": 1.56, "nearly perpendicular to the ab plane": 1.74}, "birefringence_at_long_wavelengths": 0.327, "birefringence_at_589_nm": 0.345, "abbe_number": null, "onset_of_direct_absorption_at_1_per_μm_eV": 1.18, "onset_above_band_gap_eV": 0.02, "onset_of_direct_absorption_at_10_per_μm_eV": 1.22, "direct_absorption_at_589_nm_per_μm": 32, "efficiency_of_an_ideal_solar_cell_0.5_μm_thick_by_direct_absorption_percent": 32.5}, "ground_state": {"method": "r²SCAN+U", "program": "dft", "energy_above_hull_meV_per_atom": 75, "magnetic_order": "ferromagnetic"}, "notes_on_the_results": {"notes": ["Every transition is moved up by 0.97 eV, which makes the least direct gap 1.18 eV, as in HSE06. The band gap in HSE06 is 1.16 eV, and without phonons nothing is absorbed between the two.", "The transition across r²SCAN+U's least direct gap, at a point near k = (0.13, 0.36, −0.68), is weak: its Kane energy 2|p|²/m is 0.04 eV, as a mean over polarisations. No transition at that point up to 3.0 eV higher has a mean Kane energy of 1 eV. But absorption is strong just above that gap, so the transition across the least direct gap doesn't describe the edge.", "The polarisations' onsets lie close together: their spread, from where one reaches 1 per μm to where all do, is 0.02 eV.", "Up to 8 eV, the mean ε₂, smoothed by 0.1 eV, has peaks of 16 at 1.4 eV and 2.7 at 5.1 eV.", "Light of 589 nm lies above the direct gap, so the index there is the real part of a complex one, which we haven't tested and which can change fast with the wavelength. The mean index doesn't rise from 656 nm to 486, where it is 1.73 and 1.03, so it has no Abbe number.", "Sunlight (AM1.5G) offers 42.0 mA/cm² above the band gap of 1.16 eV, of which a film 500 nm thick on a mirror, with no reflection at its front, absorbs 40.8. With only the radiative loss of a perfect absorber with that gap, a film's efficiency would be 32.5%. That is as uncertain as the absorption near the edge.", "The shift exceeds the gap that it corrects, so the strength of the absorption near the edge is uncertain. Where that absorption is strong, the index is uncertain too, even at long wavelengths. In a magnet one shift for all transitions is crude, and those within an ion's own shell, which colour many such crystals, are missing.", "The remaining notes are on the crystal's structure and ground state.", "The crystal's relaxation moved far from the starting structure.", "The crystal's relaxation began in space group R3 with 34 atoms in the primitive cell, and didn't keep that symmetry.", "In our tests on oxides of tetravalent or pentavalent Cr, so narrow a gap in r²SCAN with a U was typically a quarter of HSE06's. So it may be several times too narrow, though the only one that we could set against measurement was too wide."]}, "run_times": {"this_property": ["HSE06 single point with band energies (34 atoms, 3×3×3 k-mesh, bands at 15 k-points, spin-polarised): 2.4 min on 32 vCPUs (AMD EPYC).", "r²SCAN+U single point with independent-particle optics (34 atoms, 5×5×5 k-mesh, 231 bands, k·p interpolation between the k-points, spin-polarised): 5.2 min on 16 vCPUs (AMD EPYC).", "r²SCAN+U single point with independent-particle optics (34 atoms, 5×5×5 k-mesh, 1 k-point for the optics, 59 empty bands, spin-polarised): 5.0 min on 16 vCPUs (AMD EPYC).", "Together these used 4.0 vCPU-hours."]}}